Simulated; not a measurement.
{"material": "amorphous Hf₅₈Al₄₂ oxynitride with 39% N", "family": "amorphous high-κ oxides", "design": {"base": "Al", "second": "Hf", "second_percent": 58, "third": null, "third_percent": 0, "fourth": null, "fourth_percent": 0, "nitrogen": 39}, "nominal_atomic_percent": {"Al": 16.81, "Hf": 23.22, "N": 23.39, "O": 36.58}, "method": "One cell of this glass, which learned potentials quenched from the melt and DFT then relaxed. One cell's values scatter about the glass's. Springs kept the hot anions from pairing. So fast a quench leaves more disorder than a real glass has, and the composition may really crystallise or unmix. VASP then calculated the cells in r²SCAN+rVV10 at one k-point, without spin. A cell counts as relaxed if no force is over 0.15 eV/Å. A learned potential proposes how the ions follow a strain or a field, and directions in which it slides are pinned. That can leave one cell's modulus a fifth too high. The moduli are Voigt's averages, an upper bound. Neighbours are counted within 1.32 times the cation's usual distance to its three nearest anions, and their means are over the cations. The mean bond length averages each kind of bond's median. The formation energy is from the elements' crystals and molecules, whose runs had their own cutoff and k-meshes, with no correction. The electrons' responses are plain r²SCAN's. The spectrum is of independent electrons on a finer mesh, with the empty bands raised by HSE06's shift. Tauc's line is fitted where α is 30,000 to 200,000 per cm, and no gap is given where it ends well below the cells' lowest transitions. The index is at 633 nm, from ε∞ in a finite field, with that spectrum's dispersion.", "check_against_measurements": {"summary": "Against measurements on dense films and bulk glasses of oxides and oxynitrides, this method's mean error, and its root-mean-square error in a change, were: density 1% low and 5% (45 cases); Young's modulus 18% low and 21% (29 cases); index 1% high and 3% (34 cases); dielectric constant κ 3% low and 37% (76 cases); Tauc gap 13% low and 23% (31 cases, and 1 with no value). Over amorphous materials of all sorts, they were 1% high and 2% for 50 bond lengths, and 1% high and 13% for 53 coordination numbers. No formation energy or thermal conductivity was compared.", "properties": {"density": {"bar": "met", "least_change_taken_as_resolved": "12%"}, "Young's modulus": {"bar": "missed, with an error in a change of 21% (23% among films), against a bar of 11% and 64% for predicting no change", "least_change_taken_as_resolved": "26%"}, "refractive index": {"bar": "missed, with an error in a change of 4.1% among films, against a bar of 3.5% and 19% for predicting no change", "least_change_taken_as_resolved": "7%"}, "dielectric constant κ": {"bar": "missed, with an error in a change of 37% (45% among films), against a bar of 15% and 90% for predicting no change", "least_change_taken_as_resolved": "57%"}, "Tauc gap": {"bar": "missed, with an error in a change of 23%, against a bar of 9% and 39% for predicting no change", "least_change_taken_as_resolved": "26%"}, "mean bond length": {"bar": "missed, with an error in a change of 2.7% among films, against a bar of 2% and 22% for predicting no change", "least_change_taken_as_resolved": "4%"}, "mean coordination number": {"bar": "missed, with an error in a change of 13% (15% among films), against a bar of 10% and 69% for predicting no change", "least_change_taken_as_resolved": "17%"}}}, "atoms_in_the_cell": {"Al": 17, "Hf": 23, "N": 23, "O": 37}, "density_g_per_cm3": 7.305, "youngs_modulus_gpa": 156.882, "mean_coordination": 5.025, "mean_bond_length_angstrom": 2.021, "formation_energy_ev_per_atom": -2.703, "bulk_modulus_gpa": 142.702, "shear_modulus_gpa": 59.571, "failures": [], "structure_from_the_learned_potential": {"cubic_cell_side_angstrom": 10.773, "positions_angstrom": {"Al": [[8.25, 9.147, 2.731], [8.798, 6.156, 6.704], [10.286, 7.445, 4.499], [5.744, 4.784, 1.043], [4.935, 2.829, 3.25], [7.093, 7.192, 4.69], [1.423, 5.602, 3.022], [5.012, 0.595, 10.587], [6.617, 8.803, 0.108], [2.738, 0.494, 8.105], [0.389, 9.147, 2.232], [6.227, 2.246, 5.846], [0.842, 2.522, 3.058], [5.513, 7.36, 6.821], [1.724, 3.358, 8.439], [9.195, 0.024, 6.71], [7.049, 5.964, 9.122]], "Hf": [[6.165, 10.306, 7.842], [9.193, 6.63, 1.743], [8.733, 9.022, 9.091], [8.716, 1.026, 3.3], [2.588, 3.19, 0.82], [8.805, 3.459, 7.635], [0.954, 10.327, 5.163], [10.682, 5.659, 9.143], [5.57, 3.391, 9.282], [0.318, 4.793, 5.748], [0.99, 8.286, 7.679], [4.78, 4.629, 6.579], [0.905, 0.368, 10.447], [2.971, 2.053, 4.925], [4.114, 7.727, 1.576], [9.879, 3.412, 0.985], [5.523, 10.178, 4.28], [7.925, 4.174, 3.877], [2.9, 7.618, 4.608], [3.799, 9.04, 9.43], [3.1, 0.057, 2.391], [8.136, 1.271, 10.206], [3.44, 5.588, 9.3]], "N": [[6.229, 1.951, 10.438], [5.34, 5.849, 8.298], [0.757, 1.997, 0.983], [7.144, 10.461, 3.211], [4.216, 4.274, 10.757], [0.231, 4.03, 7.632], [5.026, 8.687, 7.897], [8.072, 9.513, 7.315], [9.032, 4.467, 5.702], [3.4, 3.881, 7.838], [6.528, 3.326, 7.34], [1.654, 0.864, 3.648], [3.867, 9.058, 3.286], [4.761, 3.167, 5.098], [8.684, 5.449, 8.395], [4.416, 0.377, 8.848], [8.589, 7.692, 3.767], [4.874, 9.479, 0.487], [0.836, 8.655, 3.964], [4.453, 1.047, 3.57], [7.134, 10.222, 9.825], [10.457, 6.858, 6.255], [1.948, 9.752, 8.943]], "O": [[1.789, 6.542, 8.398], [1.072, 4.174, 2.057], [0.0, 9.987, 6.981], [9.712, 10.168, 2.446], [1.589, 9.929, 1.18], [8.584, 1.734, 1.315], [9.751, 0.407, 5.035], [1.711, 1.68, 8.974], [6.648, 5.562, 4.276], [10.316, 7.705, 9.039], [1.637, 4.357, 9.956], [8.712, 1.421, 7.677], [10.666, 7.777, 1.324], [1.318, 3.237, 4.716], [10.045, 5.399, 0.232], [5.824, 8.348, 5.14], [9.841, 10.615, 9.967], [10.506, 6.012, 3.384], [6.135, 3.689, 2.378], [5.599, 6.495, 1.52], [3.511, 1.251, 0.706], [7.235, 6.858, 6.455], [6.8, 4.715, 10.363], [7.423, 2.284, 4.485], [8.535, 4.703, 2.049], [2.257, 8.782, 6.117], [5.894, 0.511, 6.037], [2.681, 6.711, 2.55], [7.301, 7.596, 9.705], [4.22, 6.497, 5.857], [1.879, 5.822, 4.749], [7.861, 8.273, 1.265], [3.296, 3.26, 2.693], [9.247, 2.98, 9.819], [3.414, 7.294, 10.475], [9.857, 2.79, 3.188], [2.472, 0.762, 6.365]]}}, "structure_relaxed_by_dft": {"cubic_cell_side_angstrom": 10.759, "positions_angstrom": {"Al": [[8.238, 9.132, 2.74], [8.787, 6.137, 6.694], [10.274, 7.436, 4.498], [5.755, 4.768, 1.042], [4.929, 2.812, 3.245], [7.073, 7.173, 4.686], [1.412, 5.608, 3.002], [5.011, 0.598, 10.576], [6.613, 8.798, 0.115], [2.717, 0.496, 8.091], [0.391, 9.129, 2.225], [6.226, 2.25, 5.84], [0.845, 2.504, 3.032], [5.509, 7.347, 6.831], [1.726, 3.352, 8.419], [9.168, 0.018, 6.695], [7.041, 5.954, 9.116]], "Hf": [[6.158, 10.314, 7.848], [9.169, 6.62, 1.743], [8.721, 9.007, 9.07], [8.707, 1.027, 3.281], [2.582, 3.195, 0.823], [8.809, 3.452, 7.624], [0.944, 10.322, 5.164], [10.666, 5.657, 9.131], [5.541, 3.386, 9.244], [0.324, 4.786, 5.723], [0.98, 8.268, 7.655], [4.779, 4.633, 6.548], [0.904, 0.361, 10.434], [2.958, 2.065, 4.911], [4.124, 7.707, 1.572], [9.865, 3.42, 0.979], [5.525, 10.17, 4.294], [7.92, 4.155, 3.869], [2.9, 7.614, 4.598], [3.787, 9.043, 9.42], [3.115, 0.052, 2.382], [8.145, 1.276, 10.171], [3.429, 5.587, 9.294]], "N": [[6.234, 1.945, 10.379], [5.328, 5.835, 8.293], [0.764, 1.982, 1.005], [7.128, 10.449, 3.201], [4.213, 4.275, 10.755], [0.23, 4.023, 7.611], [5.02, 8.686, 7.896], [8.042, 9.487, 7.292], [9.022, 4.464, 5.694], [3.418, 3.851, 7.834], [6.522, 3.34, 7.322], [1.656, 0.86, 3.649], [3.872, 9.042, 3.279], [4.758, 3.158, 5.091], [8.673, 5.433, 8.387], [4.388, 0.367, 8.848], [8.574, 7.672, 3.767], [4.872, 9.475, 0.499], [0.839, 8.645, 3.96], [4.447, 1.04, 3.581], [7.134, 10.208, 9.813], [10.445, 6.857, 6.256], [1.926, 9.744, 8.924]], "O": [[1.796, 6.531, 8.368], [1.07, 4.183, 2.035], [10.735, 9.963, 6.979], [9.7, 10.148, 2.452], [1.591, 9.913, 1.182], [8.575, 1.734, 1.301], [9.734, 0.419, 5.033], [1.712, 1.683, 8.984], [6.636, 5.537, 4.284], [10.302, 7.692, 9.028], [1.636, 4.359, 9.931], [8.672, 1.406, 7.69], [10.655, 7.755, 1.325], [1.299, 3.24, 4.702], [10.036, 5.397, 0.233], [5.815, 8.337, 5.14], [9.827, 10.597, 9.962], [10.483, 5.995, 3.388], [6.134, 3.664, 2.372], [5.612, 6.477, 1.528], [3.525, 1.259, 0.708], [7.217, 6.828, 6.45], [6.795, 4.697, 10.342], [7.42, 2.27, 4.484], [8.514, 4.701, 2.037], [2.247, 8.781, 6.101], [5.883, 0.523, 6.042], [2.675, 6.716, 2.537], [7.291, 7.586, 9.696], [4.209, 6.501, 5.855], [1.88, 5.823, 4.726], [7.848, 8.26, 1.275], [3.272, 3.229, 2.71], [9.261, 2.98, 9.788], [3.422, 7.284, 10.456], [9.841, 2.796, 3.182], [2.437, 0.78, 6.357]]}}, "run_times": ["melt and quench on the learned potential PET-MAD-S 1.6 (with VASP's single points, to correct its pressure), 6 runs (97 to 100 atoms): 6,297 to 9,077 s each on 4 vCPUs (AMD EPYC).", "r²SCAN+rVV10 relaxation in VASP, 6 runs (97 to 100 atoms): 225 to 751 s each on 16 vCPUs (AMD EPYC, Intel Xeon).", "r²SCAN response to a field in VASP, 4 runs (97 to 100 atoms): 1,240 to 1,977 s each on 16 vCPUs (AMD EPYC).", "r²SCAN+rVV10 force constants in VASP, 4 runs (97 to 100 atoms): 573 to 1,287 s each on 16 vCPUs (AMD EPYC, Intel Xeon).", "r²SCAN+rVV10 elastic constants in VASP, 6 runs (97 to 100 atoms): 691 to 1,427 s each on 16 vCPUs (AMD EPYC, Intel Xeon).", "HSE06 levels in VASP, 4 runs (97 to 100 atoms): 162 to 245 s each on 16 vCPUs (AMD EPYC, Intel Xeon).", "r²SCAN optical spectrum in VASP, 4 runs (97 to 100 atoms): 627 to 848 s each on 16 vCPUs (AMD EPYC)."]}